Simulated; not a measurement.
{"material": "amorphous Ga₅₃In₂₆Zn₂₁ oxide", "family": "amorphous oxide semiconductors", "design": {"base": "Ga", "second": "Zn", "second_percent": 21, "third": "In", "third_percent": 26, "fourth": null, "fourth_percent": 0}, "nominal_atomic_percent": {"Ga": 22.13, "In": 10.86, "O": 58.25, "Zn": 8.77}, "method": "One cell of this glass, which learned potentials quenched from the melt and DFT then relaxed. One cell's values scatter about the glass's. Springs kept the hot anions from pairing. So fast a quench leaves more disorder than a real glass has, and the composition may really crystallise or unmix. VASP then calculated the cells in r²SCAN+rVV10 at one k-point, without spin. A cell counts as relaxed if no force is over 0.15 eV/Å. A learned potential proposes how the ions follow a strain or a field, and directions in which it slides are pinned. That can leave one cell's modulus a fifth too high. The moduli are Voigt's averages, an upper bound. Neighbours are counted within 1.32 times the cation's usual distance to its three nearest anions, and their means are over the cations. The mean bond length averages each kind of bond's median. The formation energy is from the elements' crystals and molecules, whose runs had their own cutoff and k-meshes, with no correction. The electrons' responses are plain r²SCAN's. The spectrum is of independent electrons on a finer mesh, with the empty bands raised by HSE06's shift. Tauc's line is fitted where α is 30,000 to 200,000 per cm, and no gap is given where it ends well below the cells' lowest transitions. The index is at 633 nm, from ε∞ in a finite field, with that spectrum's dispersion.", "check_against_measurements": {"summary": "Against measurements on dense films and bulk glasses of oxides and oxynitrides, this method's mean error, and its root-mean-square error in a change, were: density 1% low and 5% (45 cases); Young's modulus 18% low and 21% (29 cases); index 1% high and 3% (34 cases); dielectric constant κ 3% low and 37% (76 cases); Tauc gap 13% low and 23% (31 cases, and 1 with no value). Over amorphous materials of all sorts, they were 1% high and 2% for 50 bond lengths, and 1% high and 13% for 53 coordination numbers. No formation energy or thermal conductivity was compared.", "properties": {"density": {"bar": "met", "least_change_taken_as_resolved": "12%"}, "Young's modulus": {"bar": "missed, with an error in a change of 21% (23% among films), against a bar of 11% and 64% for predicting no change", "least_change_taken_as_resolved": "26%"}, "refractive index": {"bar": "missed, with an error in a change of 4.1% among films, against a bar of 3.5% and 19% for predicting no change", "least_change_taken_as_resolved": "7%"}, "dielectric constant κ": {"bar": "missed, with an error in a change of 37% (45% among films), against a bar of 15% and 90% for predicting no change", "least_change_taken_as_resolved": "57%"}, "mean bond length": {"bar": "missed, with an error in a change of 2.7% among films, against a bar of 2% and 22% for predicting no change", "least_change_taken_as_resolved": "4%"}, "mean coordination number": {"bar": "missed, with an error in a change of 13% (15% among films), against a bar of 10% and 69% for predicting no change", "least_change_taken_as_resolved": "17%"}}}, "atoms_in_the_cell": {"Ga": 23, "In": 11, "O": 60, "Zn": 9}, "density_g_per_cm3": 5.802, "youngs_modulus_gpa": 103.189, "mean_coordination": 4.767, "mean_bond_length_angstrom": 1.998, "formation_energy_ev_per_atom": -1.867, "bulk_modulus_gpa": 95.662, "shear_modulus_gpa": 39.08, "failures": [], "structure_from_the_learned_potential": {"cubic_cell_side_angstrom": 10.856, "positions_angstrom": {"Ga": [[6.83, 2.809, 7.591], [9.13, 3.356, 2.939], [10.395, 5.112, 9.415], [8.53, 7.429, 7.086], [0.891, 5.452, 3.051], [4.164, 9.934, 0.28], [3.296, 3.556, 3.632], [1.289, 10.267, 10.105], [2.018, 2.937, 6.572], [0.716, 7.844, 8.23], [6.061, 5.754, 8.724], [3.752, 1.628, 10.238], [1.562, 7.609, 4.933], [5.39, 1.729, 2.067], [6.543, 8.797, 9.331], [6.924, 1.798, 4.838], [4.519, 5.165, 6.326], [9.963, 0.958, 0.918], [1.357, 10.783, 6.922], [1.459, 7.233, 0.312], [0.287, 2.09, 8.802], [4.074, 7.663, 2.594], [8.943, 7.132, 10.122]], "In": [[3.939, 8.142, 7.116], [7.617, 3.892, 0.07], [0.935, 1.31, 3.84], [7.037, 0.85, 10.118], [9.431, 9.825, 4.249], [8.621, 6.621, 2.889], [6.006, 4.806, 3.119], [2.606, 5.395, 8.924], [4.168, 10.258, 4.309], [1.331, 9.268, 2.481], [4.691, 0.172, 7.554]], "O": [[3.082, 4.285, 7.169], [0.246, 3.331, 6.87], [10.193, 2.548, 4.192], [4.536, 5.988, 2.185], [9.851, 1.159, 7.941], [3.09, 10.358, 6.398], [6.711, 2.109, 0.892], [5.189, 1.43, 9.103], [0.163, 8.489, 4.117], [1.766, 3.884, 2.538], [2.466, 2.429, 4.859], [8.176, 8.597, 5.726], [5.468, 9.568, 5.899], [5.544, 0.984, 3.74], [4.695, 6.88, 5.655], [2.075, 7.651, 9.433], [7.444, 10.196, 8.417], [7.353, 3.141, 3.577], [1.816, 7.956, 6.706], [9.198, 5.913, 6.39], [1.364, 6.99, 2.182], [2.462, 0.039, 3.221], [9.432, 2.732, 1.221], [3.319, 8.61, 1.172], [7.685, 2.649, 9.176], [6.977, 7.286, 8.16], [0.543, 1.071, 10.5], [0.723, 9.067, 0.484], [8.575, 5.344, 9.514], [5.818, 4.902, 10.29], [0.609, 5.871, 8.096], [6.167, 4.584, 7.227], [10.543, 6.465, 10.775], [9.639, 8.023, 8.518], [7.618, 5.161, 1.744], [9.947, 5.092, 3.134], [7.149, 6.133, 4.368], [4.835, 9.177, 8.672], [3.18, 3.295, 10.341], [4.62, 4.261, 4.704], [8.472, 8.631, 2.716], [3.036, 10.739, 9.851], [0.421, 3.613, 9.839], [4.151, 0.82, 1.043], [7.49, 7.936, 10.75], [5.545, 8.731, 3.094], [8.849, 10.812, 10.717], [10.536, 0.104, 2.511], [2.39, 5.551, 0.12], [2.978, 8.344, 3.971], [1.321, 5.776, 4.84], [8.011, 2.984, 6.135], [0.206, 0.196, 5.529], [8.202, 0.444, 5.095], [0.631, 9.828, 8.387], [4.523, 3.364, 2.223], [5.948, 1.543, 6.516], [1.895, 1.531, 7.834], [6.002, 9.896, 0.109], [4.338, 6.291, 8.207]], "Zn": [[9.731, 1.918, 6.084], [6.251, 7.889, 4.859], [4.241, 4.811, 0.598], [6.959, 8.976, 1.591], [7.28, 10.225, 6.447], [7.785, 4.833, 5.707], [0.086, 5.147, 6.252], [9.418, 10.37, 8.843], [1.611, 3.719, 0.572]]}}, "structure_relaxed_by_dft": {"cubic_cell_side_angstrom": 10.811, "positions_angstrom": {"Ga": [[6.805, 2.793, 7.569], [9.096, 3.377, 2.938], [10.334, 5.096, 9.369], [8.49, 7.406, 7.073], [0.914, 5.396, 3.04], [4.134, 9.879, 0.203], [3.318, 3.52, 3.608], [1.266, 10.2, 10.049], [2.023, 2.895, 6.538], [0.711, 7.796, 8.202], [6.056, 5.719, 8.722], [3.696, 1.637, 10.151], [1.565, 7.546, 4.899], [5.355, 1.708, 2.025], [6.51, 8.758, 9.308], [6.869, 1.812, 4.808], [4.52, 5.135, 6.299], [9.923, 0.965, 0.902], [1.334, 10.713, 6.865], [1.49, 7.222, 0.325], [0.263, 2.082, 8.73], [4.054, 7.656, 2.578], [8.899, 7.103, 10.138]], "In": [[3.889, 8.081, 7.15], [7.618, 3.867, 0.095], [0.94, 1.348, 3.777], [7.019, 0.846, 10.061], [9.405, 9.799, 4.245], [8.625, 6.649, 2.896], [6.009, 4.814, 3.093], [2.611, 5.282, 8.909], [4.139, 10.226, 4.309], [1.308, 9.245, 2.487], [4.649, 0.174, 7.526]], "O": [[3.095, 4.233, 7.134], [0.246, 3.295, 6.864], [10.166, 2.57, 4.187], [4.516, 5.974, 2.203], [9.797, 1.114, 7.875], [3.074, 10.299, 6.355], [6.735, 2.071, 0.91], [5.175, 1.449, 9.055], [0.125, 8.394, 4.092], [1.747, 3.795, 2.523], [2.484, 2.393, 4.832], [8.177, 8.589, 5.716], [5.453, 9.527, 5.898], [5.48, 1.006, 3.724], [4.64, 6.859, 5.646], [2.088, 7.67, 9.399], [7.401, 10.158, 8.386], [7.319, 3.149, 3.546], [1.782, 7.942, 6.667], [9.18, 5.884, 6.397], [1.392, 6.95, 2.2], [2.457, 0.06, 3.181], [9.425, 2.755, 1.213], [3.291, 8.559, 1.128], [7.69, 2.64, 9.145], [6.918, 7.268, 8.112], [0.552, 1.07, 10.45], [0.687, 9.025, 0.5], [8.507, 5.335, 9.473], [5.799, 4.839, 10.278], [0.64, 5.834, 8.073], [6.162, 4.572, 7.202], [10.51, 6.426, 10.753], [9.585, 7.989, 8.526], [7.632, 5.181, 1.736], [9.916, 5.101, 3.169], [7.136, 6.144, 4.356], [4.787, 9.145, 8.687], [3.122, 3.312, 10.212], [4.651, 4.22, 4.679], [8.44, 8.647, 2.699], [3.002, 10.703, 9.748], [0.388, 3.589, 9.8], [4.102, 0.824, 0.996], [7.411, 7.868, 10.742], [5.517, 8.732, 3.089], [8.817, 10.746, 10.672], [10.486, 0.115, 2.503], [2.375, 5.529, 0.143], [2.958, 8.339, 3.952], [1.384, 5.695, 4.83], [7.974, 2.978, 6.101], [0.205, 0.18, 5.451], [8.161, 0.466, 5.046], [0.603, 9.773, 8.333], [4.515, 3.366, 2.17], [5.908, 1.534, 6.487], [1.897, 1.496, 7.799], [5.983, 9.887, 0.113], [4.316, 6.248, 8.225]], "Zn": [[9.664, 1.883, 6.033], [6.21, 7.876, 4.863], [4.217, 4.812, 0.61], [6.914, 8.976, 1.596], [7.251, 10.215, 6.418], [7.755, 4.829, 5.69], [0.103, 5.109, 6.22], [9.381, 10.278, 8.799], [1.576, 3.68, 0.566]]}}, "run_times": ["melt and quench on the learned potential PET-MAD-S 1.6 (with VASP's single points, to correct its pressure), 6 runs (98 to 103 atoms): 2,218 to 6,146 s each on 16 vCPUs (AMD EPYC, Intel Xeon).", "r²SCAN+rVV10 relaxation in VASP, 6 runs (98 to 103 atoms): 3,656 to 9,117 s each on 16 vCPUs (AMD EPYC).", "r²SCAN response to a field in VASP, 4 runs (98 to 103 atoms): 2,411 to 3,296 s each on 16 vCPUs (AMD EPYC, Intel Xeon).", "r²SCAN+rVV10 force constants in VASP, 4 runs (98 to 103 atoms): 1,396 to 1,976 s each on 16 vCPUs (AMD EPYC, Intel Xeon).", "r²SCAN+rVV10 elastic constants in VASP, 6 runs (98 to 103 atoms): 2,250 to 7,830 s each on 16 vCPUs (AMD EPYC, Intel Xeon).", "HSE06 levels in VASP, 4 runs (98 to 103 atoms): 307 to 690 s each on 16 vCPUs (AMD EPYC, Intel Xeon).", "r²SCAN optical spectrum in VASP, 4 runs (98 to 103 atoms): 1,919 to 2,889 s each on 16 vCPUs (AMD EPYC, Intel Xeon)."]}